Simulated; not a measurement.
{"formula": "Ti5Ga", "space_group": "P-62m", "property": "orbital make-up of the electronic states", "method": {"name": "r²SCAN, with Löwdin's projections of the states", "program": "our DFT code", "known_error": "In our tests on 61 crystals, our DFT code and VASP agreed within 0.05 eV on a centre and 1 point on a share nine times in ten, but another choice of orbitals often changes a share by 10 to 60% of itself, and typically moves a centre by 0.1 eV, or by 0.3 for an early metal's d and 0.7 for a metal's p."}, "notes": ["Our DFT code projects the states on free atoms' orbitals, made orthogonal by Löwdin's method, and our own script averages over energy, so counts and shares are approximate.", "A shell's centre is the mean energy of the middle 80% of its filled states, over all its element's atoms, and its marks are the means around their 10% and 90% points. Its count includes its share of the bonds, so a formally empty shell has one too.", "Energies are from the Fermi level, and states are counted down to −17 eV. A shell may have gaps between its marks, so its centre is a mean and needn't be a level. Weight in a distant band can pull a mark far out, and the centre too.", "Densities of states are of both spins, and are converged to about 5%, except beside narrow peaks and in dips. Those at the Fermi level are averaged over about 0.1 eV, so beside a steep edge they take in its tail.", "The rest of the states lies in shells that aren't named, such as most elements' outer s, or in no orbital, as between the atoms. Most metals' empty p shells aren't projected on, so their neighbours' counts and shares take in part of that weight."], "structure": {"cell": {"a": 4.998, "c": 4.62}, "sites": [["Ti", "2c", "1/3", "2/3", 0], ["Ti", "3g", 0.3174, 0, 0.5], ["Ga", "1a", 0, 0, 0]], "relaxed_in": "r²SCAN", "starting_structure": "a calculated one from the Open Quantum Materials Database"}, "values": {"filled_shells": {"Ti 3d": {"electrons_per_atom": 2.9, "centre_eV": -1.34, "lower_mark_eV": -3.0, "upper_mark_eV": -0.4}, "Ga 4s": {"electrons_per_atom": 1.2, "centre_eV": -7.02, "lower_mark_eV": -7.8, "upper_mark_eV": -3.8}, "Ga 4p": {"electrons_per_atom": 2.7, "centre_eV": -2.73, "lower_mark_eV": -4.4, "upper_mark_eV": -0.9}}, "states_at_the_fermi_level_per_eV_per_atom": 0.81, "mean_states_per_eV_per_atom_in_ranges_from_the_fermi_level": {"−1.5 to 0 eV": 1.19, "−0.3 to 0 eV": 0.56, "0 to 0.3 eV": 1.15, "0 to 1.5 eV": 1.45}, "shares_at_the_fermi_level_percent": {"Ti 3d": 89, "Ga 4p": 3, "the rest": 8}, "states_at_the_fermi_level_per_eV_per_atom_of_its_element": {"Ti 3d": 0.86, "Ga 4s": 0.013, "Ga 4p": 0.16}}, "ground_state": {"method": "r²SCAN", "program": "our DFT code", "energy_above_hull_meV_per_atom": 48, "magnetic_order": "none"}, "notes_on_the_results": {"notes": ["Within 1.5 eV of the Fermi level the density of states, per eV and atom and averaged over about 0.1 eV, is highest (1.87) at +0.95 eV. Within 1.5 eV of the Fermi level it is lowest (0.43) at −0.25 eV."]}, "run_times": {"this_property": ["Our DFT code, r²SCAN single point with density of states (6 atoms, 8×8×8 k-mesh, 3,150-point k-mesh for the density of states): 31 s on 4 vCPUs (AMD EPYC)."]}}